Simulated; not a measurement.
{"formula": "RhIrO4", "space_group": "Cmmm", "property": "a calculation that gave no result", "of": {"calculation": "magnetocrystalline anisotropy", "settings": {"functional": "r2SCAN", "self-consistent": false}}, "method": {"name": "magnetocrystalline anisotropy, for the crystal as relaxed in r²SCAN", "program": "dft"}, "notes": ["The remaining notes are on the crystal's structure and ground state.", "Without a U, r²SCAN can turn an insulating oxide or halide with moments into a metal.", "r²SCAN can give a metal moments that are too large, or that the real one lacks, and can choose the wrong order."], "structure": {"cell": {"a": 6.321, "b": 6.378, "c": 3.128}, "sites": [["Rh", "2a", 0, 0, 0], ["Ir", "2c", 0.5, 0, 0.5], ["O", "4h", 0.1957, 0, 0.5], ["O", "4i", 0, 0.31, 0]], "relaxed_in": "r²SCAN", "starting_structure": "a calculated one from the Open Quantum Materials Database"}, "ground_state": {"method": "r²SCAN", "program": "dft", "energy_above_hull_meV_per_atom": 0, "magnetic_order": "antiferromagnetic"}, "notes_on_the_results": {"notes": ["The anisotropy is not settled, since the spins' response to spin–orbit coupling could not be solved.", "The remaining notes are on the crystal's structure and ground state.", "Spin–orbit coupling takes the ground state's largest spin moment from 0.19 to 0.13 μB."]}, "run_times": {"this_calculation": ["r²SCAN single point with force-theorem magnetic anisotropy, stopped by an error (12 atoms, 360 k-points, spin-polarised): 43 s on 16 vCPUs (Intel Xeon)."]}}